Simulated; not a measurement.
{"material": "amorphous SiO₂/largely crystalline HfO₂ with an oxide layer of 75% W and 25% Ge", "family": "dipole layers between amorphous silica and largely crystalline hafnia", "design": {"dopant": "W", "codopant": "Ge", "share": 25}, "added_cations_1e14_per_cm2": {"Ge": 1.81, "W": 5.44}, "method": "Learned potentials made this structure. NEP89 quenched the two films, and PET-MAD relaxed them, and then, with every mass set to 25 u, melted the middle of the stack at 5000 K, held it at 3200 K for 4.5 ps, cooled it to 1400 K in 9 ps and then to 100 K, and relaxed it. r²SCAN at 500 eV (PAW, Γ point, dipole correction) then relaxed it for up to 12 steps, towards 0.12 eV/Å. Atoms tagged 0 stayed where the potentials put them, and those tagged 2 moved as one body. The undoped stacks' and crystalline oxides' values were calculated beforehand in the DFT code, with the same PAW files. A threshold shift is the vacuum step of a blank, which is the same stack with a layer of HfO₂, less this stack's.", "check_against_measurements": "This method missed its check: for six elements, differences between mean shifts were 0.32 V off, where 0.25 was allowed and predicting no change gives 0.44. That supports a large change's direction, and not its size. The other quantities are unchecked. No measured shift was compared for Ge. No measured shift was compared for W.", "limits": "There is no silicon channel, gate metal or fixed charge, and the layer was put at the interface by hand. The potentials have no explicit long-range electrostatics. PET-MAD's energies favour large dipoles more than r²SCAN's do, so it probably exaggerates differences between layers. The slab's free faces can set its gap. The melt's height is fixed by an assumed volume for each oxide, which the added thickness mostly repeats.", "note": "This is one small glass. Its step scatters from glass to glass by 0.6 to 1.2 V, depending on the layer, so only the mean of many is a prediction. A state's shares are as the DFT code divides it among the atoms, and another division would give other shares.", "zero_of_the_shifts": "The blank only adds HfO₂ to HfO₂, which should shift nothing, yet its vacuum step lies 0.26 ± 0.05 V from that of the stack with no layer, for an unknown cause. So the zero of these shifts is unsure by about that much, and those from the blank were mostly more negative than the measured ones.", "threshold_shift_of_all_cells_V": {"mean": -0.291, "standard_error": 0.09, "cells": 120, "mean_from_the_stack_with_no_layer": -0.028}, "r2SCAN": {"vacuum_step_hafnia_less_silica_eV": -1.502, "slab_gap_eV": 2.995, "highest_filled_state_shares": {"O": 0.97, "Si": 0.0, "Hf": 0.01, "W": 0.02, "Ge": 0.0}, "lowest_empty_state_shares": {"O": 0.38, "Si": 0.01, "Hf": 0.02, "W": 0.59, "Ge": 0.0}, "threshold_shift_V": 0.119, "largest_force_left_eV_per_angstrom": 0.13, "dopants": {"Ge": {"effective_coordination_number": 4.83, "oxygen_bond_angstrom": 1.835, "share_of_its_oxygens_on_Si": 0.0, "share_of_its_oxygens_on_Hf": 1.0}, "W": {"effective_coordination_number": 4.32, "oxygen_bond_angstrom": 1.824, "share_of_its_oxygens_on_Si": 0.19, "share_of_its_oxygens_on_Hf": 0.54}}, "Si_O_Si_bridges": 45, "oxygens_on_one_Si": 6, "O_O_bonds": 0}, "structure_from_the_learned_potentials": {"cell_angstrom": [10.5, 10.5, 30.0], "elements": "O O O O O O O O Si O Si O O O Si O Si O O Si O Si O O Si Si Si O O O Si O O O Si O Si O O O Si O O O O O O O O Si Si Si Si O Si O O O O Si O O Si O Si O Si O O O Si Si Hf O O Hf Hf O O O O Hf O O O O O Hf O Hf O O O O Hf O O Hf O Hf O Hf O O O O O O Hf O O O O Hf Hf Hf O Hf O O Hf O O O Hf O Hf O O O Hf Hf O O Hf O Hf O O O Hf O Hf O O O O O O O O O W O O O O O O O W O W O O W O Ge W W O O Ge O", "tags": "001010101101101100101000000111100101010101101000101000101111001110101011212122221212212111121121211212122211222212112122112122122122112111121211111111111111111111111111111111", "positions_angstrom": [[5.346, 7.885, 5.35], [6.791, 5.822, 5.751], [7.215, 7.597, 12.928], [0.037, 2.566, 6.566], [7.994, 2.452, 12.025], [3.437, 4.273, 7.985], [8.979, 6.063, 11.808], [1.665, 0.792, 5.598], [4.043, 9.228, 11.358], [8.7, 10.187, 9.946], [1.586, 2.216, 6.36], [7.477, 4.345, 9.985], [0.547, 9.205, 10.089], [2.336, 8.826, 7.097], [7.293, 10.158, 9.163], [2.018, 3.278, 10.082], [7.77, 0.373, 6.199], [4.191, 5.452, 5.727], [4.27, 3.538, 14.858], [1.474, 7.513, 7.573], [6.466, 9.016, 15.014], [8.383, 5.905, 6.02], [7.542, 0.557, 7.795], [5.347, 9.317, 7.547], [9.937, 8.491, 5.81], [5.214, 8.133, 8.661], [2.143, 9.734, 5.736], [0.157, 3.98, 11.652], [5.053, 8.892, 12.573], [4.342, 8.378, 9.96], [10.138, 10.456, 10.554], [5.153, 6.782, 7.746], [8.458, 3.424, 7.886], [4.041, 0.347, 11.134], [2.932, 2.97, 8.8], [6.289, 0.602, 9.995], [5.375, 6.476, 6.149], [5.41, 10.214, 17.196], [8.534, 5.994, 7.646], [2.556, 8.608, 11.583], [9.028, 3.075, 6.388], [7.224, 10.384, 12.895], [9.916, 5.185, 9.516], [8.937, 9.77, 5.9], [0.864, 6.639, 11.288], [9.098, 7.178, 5.274], [3.725, 9.862, 5.295], [1.899, 6.135, 6.793], [10.187, 10.394, 12.169], [8.52, 4.809, 8.756], [7.817, 6.083, 12.92], [2.922, 4.879, 6.554], [5.168, 9.394, 5.918], [10.449, 7.977, 7.265], [6.482, 8.98, 13.366], [0.84, 8.941, 5.031], [5.593, 2.762, 11.329], [0.136, 1.488, 10.22], [6.779, 8.584, 9.208], [0.91, 2.653, 11.079], [6.382, 10.398, 5.485], [2.355, 1.893, 7.747], [1.474, 7.95, 10.55], [4.261, 2.194, 9.277], [7.758, 1.386, 13.26], [8.192, 1.866, 5.691], [5.038, 1.477, 10.471], [2.261, 3.598, 5.763], [1.9, 7.309, 9.112], [8.988, 4.465, 5.536], [10.264, 5.465, 11.079], [6.978, 3.635, 11.404], [3.844, 2.429, 24.543], [1.423, 4.379, 21.357], [2.555, 4.182, 24.913], [5.338, 7.805, 19.568], [1.179, 4.181, 23.444], [0.057, 9.432, 23.147], [7.836, 5.924, 22.953], [7.831, 9.426, 22.952], [6.635, 4.115, 21.282], [3.841, 9.429, 24.544], [6.798, 4.879, 12.447], [5.31, 5.93, 23.146], [4.995, 7.679, 24.965], [9.078, 3.994, 20.966], [2.583, 9.43, 22.961], [4.66, 5.851, 17.073], [1.543, 5.235, 19.099], [8.006, 5.928, 20.851], [8.07, 7.646, 16.855], [7.801, 7.678, 24.905], [6.702, 0.561, 21.306], [3.983, 1.05, 20.8], [1.178, 7.682, 23.445], [10.274, 5.381, 16.463], [2.55, 0.68, 24.915], [3.019, 9.71, 20.882], [1.318, 7.368, 21.193], [3.847, 5.929, 24.541], [9.09, 7.696, 21.033], [6.43, 4.181, 23.438], [2.911, 1.926, 18.76], [10.241, 7.682, 24.969], [4.997, 4.18, 24.966], [2.553, 7.682, 24.917], [9.485, 9.488, 19.288], [0.667, 2.713, 19.685], [9.089, 9.429, 24.536], [2.586, 5.933, 22.96], [0.059, 2.432, 23.147], [5.305, 9.432, 23.148], [3.964, 4.184, 20.695], [9.091, 2.431, 24.537], [4.733, 1.028, 18.65], [0.126, 0.644, 19.653], [4.993, 0.681, 24.968], [2.598, 2.518, 20.746], [7.8, 0.682, 24.901], [10.24, 0.68, 24.965], [0.109, 7.87, 19.656], [6.135, 2.434, 19.484], [7.802, 4.183, 24.914], [6.629, 7.73, 21.272], [6.422, 0.681, 23.436], [7.833, 2.438, 22.953], [7.979, 9.448, 20.77], [0.062, 5.932, 23.152], [10.244, 4.179, 24.967], [1.469, 0.8, 21.296], [1.176, 0.681, 23.443], [9.091, 5.928, 24.539], [9.216, 0.717, 21.121], [4.826, 4.188, 18.108], [6.425, 7.681, 23.435], [3.904, 7.802, 21.135], [2.862, 6.061, 20.773], [1.472, 9.486, 19.628], [5.479, 7.638, 17.476], [2.585, 2.427, 22.962], [8.085, 5.766, 16.256], [5.307, 2.432, 23.148], [7.789, 2.222, 20.855], [9.701, 5.84, 19.518], [3.81, 6.478, 19.009], [9.199, 1.197, 14.054], [7.884, 4.151, 17.653], [3.702, 1.451, 16.582], [0.76, 0.908, 17.619], [6.193, 5.533, 15.923], [1.306, 1.837, 15.13], [0.875, 7.423, 17.773], [6.861, 9.161, 16.896], [8.463, 5.752, 14.351], [4.315, 0.884, 14.064], [7.968, 0.042, 16.932], [6.738, 2.116, 14.29], [4.348, 9.619, 19.346], [1.438, 1.852, 12.421], [2.738, 5.999, 16.268], [5.036, 2.025, 15.119], [6.17, 2.051, 16.838], [7.944, 2.369, 17.351], [1.665, 3.702, 17.082], [9.134, 2.449, 16.149], [1.281, 5.752, 17.287], [6.956, 9.045, 19.013], [0.1, 4.344, 20.102], [1.93, 1.982, 16.834], [0.461, 0.782, 13.641], [6.425, 5.818, 19.525], [8.718, 1.8, 18.935], [5.524, 4.188, 19.738], [1.12, 9.87, 14.305]]}, "structure_after_r2SCAN": {"cell_angstrom": [10.5, 10.5, 30.0], "elements": "O O O O O O O O Si O Si O O O Si O Si O O Si O Si O O Si Si Si O O O Si O O O Si O Si O O O Si O O O O O O O O Si Si Si Si O Si O O O O Si O O Si O Si O Si O O O Si Si Hf O O Hf Hf O O O O Hf O O O O O Hf O Hf O O O O Hf O O Hf O Hf O Hf O O O O O O Hf O O O O Hf Hf Hf O Hf O O Hf O O O Hf O Hf O O O Hf Hf O O Hf O Hf O O O Hf O Hf O O O O O O O O O W O O O O O O O W O W O O W O Ge W W O O Ge O", "tags": "001010101101101100101000000111100101010101101000101000101111001110101011212122221212212111121121211212122211222212112122112122122122112111121211111111111111111111111111111111", "positions_angstrom": [[5.346, 7.885, 5.35], [6.791, 5.822, 5.751], [7.121, 7.746, 12.796], [0.037, 2.566, 6.566], [7.848, 2.62, 12.099], [3.437, 4.273, 7.985], [8.886, 5.985, 11.931], [1.665, 0.792, 5.598], [3.927, 9.283, 11.268], [8.642, 10.226, 9.978], [1.586, 2.216, 6.36], [7.417, 4.378, 9.943], [0.494, 9.285, 10.044], [2.336, 8.826, 7.097], [7.262, 10.165, 9.161], [2.04, 3.244, 10.104], [7.77, 0.373, 6.199], [4.191, 5.452, 5.727], [3.928, 3.399, 14.193], [1.474, 7.513, 7.573], [6.236, 9.314, 14.844], [8.383, 5.905, 6.02], [7.542, 0.557, 7.795], [5.347, 9.317, 7.547], [9.937, 8.491, 5.81], [5.214, 8.133, 8.661], [2.143, 9.734, 5.736], [0.175, 4.03, 11.67], [4.92, 8.957, 12.485], [4.276, 8.412, 9.903], [10.08, 10.51, 10.569], [5.153, 6.782, 7.746], [8.458, 3.424, 7.886], [3.934, 0.399, 11.034], [2.932, 2.97, 8.8], [6.231, 0.592, 9.97], [5.375, 6.476, 6.149], [4.858, 10.847, 16.696], [8.534, 5.994, 7.646], [2.464, 8.649, 11.537], [9.028, 3.075, 6.388], [7.114, 10.472, 12.679], [9.863, 5.205, 9.572], [8.937, 9.77, 5.9], [0.704, 6.741, 11.31], [9.098, 7.178, 5.274], [3.725, 9.862, 5.295], [1.899, 6.135, 6.793], [10.127, 10.407, 12.19], [8.52, 4.809, 8.756], [7.582, 6.178, 12.858], [2.922, 4.879, 6.554], [5.168, 9.394, 5.918], [10.449, 7.977, 7.265], [6.356, 9.116, 13.21], [0.84, 8.941, 5.031], [5.504, 2.782, 11.275], [0.057, 1.551, 10.243], [6.762, 8.58, 9.226], [0.889, 2.686, 11.092], [6.382, 10.398, 5.485], [2.355, 1.893, 7.747], [1.364, 7.998, 10.53], [4.295, 2.214, 9.178], [7.528, 1.46, 13.224], [8.192, 1.866, 5.691], [4.991, 1.491, 10.408], [2.261, 3.598, 5.763], [1.825, 7.313, 9.127], [8.988, 4.465, 5.536], [10.181, 5.495, 11.14], [6.84, 3.728, 11.356], [3.11, 3.13, 24.283], [0.7, 5.082, 21.113], [1.821, 4.883, 24.653], [4.624, 8.543, 19.325], [0.445, 4.882, 23.183], [-0.677, 10.132, 22.887], [7.102, 6.625, 22.692], [7.097, 10.127, 22.692], [5.915, 4.818, 21.026], [3.107, 10.13, 24.284], [6.547, 5.034, 12.294], [4.576, 6.631, 22.885], [4.261, 8.38, 24.704], [8.368, 4.674, 20.682], [1.849, 10.13, 22.7], [4.039, 6.57, 16.864], [0.898, 5.882, 18.858], [7.304, 6.612, 20.581], [7.525, 8.211, 16.921], [7.067, 8.379, 24.645], [5.99, 1.254, 21.052], [3.273, 1.727, 20.63], [0.444, 8.383, 23.185], [9.702, 6.073, 16.285], [1.816, 1.38, 24.655], [2.315, 10.432, 20.621], [0.589, 8.036, 20.912], [3.113, 6.63, 24.281], [8.37, 8.376, 20.764], [5.696, 4.881, 23.178], [2.31, 2.58, 18.514], [9.507, 8.383, 24.708], [4.263, 4.88, 24.706], [1.819, 8.383, 24.656], [8.776, 10.186, 19.066], [-0.001, 3.395, 19.435], [8.355, 10.13, 24.276], [1.852, 6.634, 22.7], [-0.675, 3.132, 22.887], [4.571, 10.132, 22.888], [3.257, 4.887, 20.426], [8.357, 3.131, 24.277], [4.133, 1.666, 18.263], [-0.582, 1.336, 19.435], [4.259, 1.381, 24.708], [1.937, 3.199, 20.504], [7.066, 1.383, 24.641], [9.506, 1.381, 24.705], [-0.603, 8.565, 19.377], [5.411, 3.107, 19.255], [7.068, 4.883, 24.654], [5.907, 8.421, 21.002], [5.688, 1.382, 23.176], [7.099, 3.139, 22.693], [7.287, 10.156, 20.542], [-0.672, 6.633, 22.892], [9.51, 4.879, 24.707], [0.761, 1.496, 21.05], [0.442, 1.382, 23.183], [8.357, 6.629, 24.279], [8.506, 1.414, 20.911], [4.129, 4.87, 17.837], [5.691, 8.382, 23.175], [3.183, 8.526, 20.864], [2.15, 6.757, 20.52], [0.756, 10.179, 19.392], [4.869, 8.36, 17.258], [1.851, 3.128, 22.701], [7.469, 6.31, 16.209], [4.573, 3.132, 22.887], [7.073, 2.917, 20.599], [9.012, 6.519, 19.252], [3.137, 7.186, 18.752], [8.949, 1.235, 14.044], [7.303, 4.686, 17.453], [3.11, 2.012, 16.37], [0.08, 1.628, 17.427], [5.592, 6.236, 15.747], [0.83, 2.316, 14.949], [0.308, 8.12, 17.557], [6.35, 9.717, 16.713], [7.948, 5.895, 14.383], [3.836, 0.702, 13.995], [7.418, 0.647, 16.742], [6.344, 1.939, 14.208], [3.629, 10.34, 19.016], [1.356, 1.863, 12.43], [2.158, 6.667, 16.004], [4.554, 1.974, 14.882], [5.581, 2.654, 16.656], [7.365, 2.894, 17.059], [1.073, 4.355, 16.797], [8.487, 3.016, 15.793], [0.712, 6.453, 17.067], [6.227, 9.839, 18.78], [-0.591, 5.023, 19.834], [1.334, 2.626, 16.666], [0.238, 0.93, 13.646], [5.744, 6.493, 19.227], [8.06, 2.424, 18.713], [4.823, 4.856, 19.467], [0.903, 10.163, 14.544]]}, "run_times": ["melt and quench of 2 cells with the learned potential PET-MAD, 64 runs (174 atoms): 2,269 to 6,109 s each on 4 vCPUs (AMD EPYC, Intel Xeon).", "r²SCAN relaxation, 127 runs (174 atoms): 127 to 1,361 s each on 16 vCPUs (AMD EPYC, Intel Xeon).", "HSE06 single point, 4 runs (174 atoms): 421 to 807 s each on 16 vCPUs (AMD EPYC, Intel Xeon)."]}